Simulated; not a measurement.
{"formula": "Ti3VTe8", "space_group": "R-3m", "property": "surface energy and work function", "of": {"face": "(0 0 0 1)", "termination": "4 Te, with Ti3V at 1.72 Å beneath it as cut"}, "method": {"name": "r²SCAN+rVV10 on a slab", "program": "dft", "known_error": "In our r²SCAN tests on four faces of Fe and Ni, work functions were 0.25 to 1.0 eV too low, and Fe's mean surface energy matched measurement; other magnets' are untested."}, "notes": ["The slab was started in the crystal's magnetic order, and no other was tried at the face.", "The surface stress is rough: in our test on one face of a metal, it went from 0.8 to 1.9 N/m with the mesh and the thickness.", "Layers, chains or molecules can stay where the learned potential left them, with forces under the limit, so the outer atoms' moves are unsure.", "The moments are sizes, for each element's outermost atoms, however deep those lie. Each is within a sphere whose radius is about 0.4 of its atom's shortest bond, so a change in that bond at the face changes the value by that alone.", "The cut breaks no bond between nearest neighbours.", "The slab is bare and stoichiometric. A learned potential (PET-OMat) chose its cut and starting positions, from which r²SCAN+rVV10 relaxed it. A reconstruction may have been missed, and no other thickness was tried.", "The values leave out spin–orbit coupling.", "The remaining notes are on the crystal's structure and ground state.", "r²SCAN+rVV10 can give a metal moments that are too large, or that the real one lacks, and can choose the wrong order."], "caution": "The crystal's structure or ground state is in some doubt; see the notes after the results.", "structure": {"cell": {"a": 7.47, "c": 20.783}, "sites": [["Ti", "9d", 0.5, 0, 0.5], ["V", "3b", 0, 0, 0.5], ["Te", "6c", 0, 0, 0.2499], ["Te", "18h", 0.1658, 0.8342, 0.5824]], "relaxed_in": "r²SCAN+rVV10", "starting_structure": "a calculated one from the Alexandria database", "slab": {"atoms": 24, "thickness_A": 13.9, "surface_cell": {"a": 7.46, "b": 7.47, "gamma": 119.9}}}, "values": {"surface_energy_J_per_m2": 0.17, "cleavage_energy_meV_per_A2": 21.0, "work_function_eV": 5.13, "tensile_surface_stress_averaged_over_directions_N_per_m": 0.0, "outer_atoms_move_out_from_slab_middle_A": {"Te": 0.0}, "moment_within_spheres_of_topmost_atoms_μB": {"V": 1.78}, "their_moment_within_spheres_in_the_crystal_μB": {"V": 1.77}}, "ground_state": {"method": "r²SCAN+rVV10", "program": "dft", "energy_above_hull_meV_per_atom": 37, "magnetic_order": "ferromagnetic", "kind_of_order_is_decided_in_this_method": false}, "notes_on_the_results": {"notes": ["The remaining notes are on the crystal's structure and ground state.", "The crystal's relaxation began in space group C2/m with 12 atoms in the primitive cell, and ended within 0.03 Å of the higher symmetry of space group R-3m.", "The magnetic order is undecided, since the lowest states are too close to rank with confidence."]}, "run_times": {"this_property": ["The learned potential PET-OMat, first guess at the structure, which DFT may not use (12 atoms): 10 s on 4 vCPUs (AMD EPYC).", "The learned potential PET-OMat, screening and relaxations of candidate slabs (at most 96 atoms, 12 faces): 4.2 min on 16 vCPUs (AMD EPYC).", "r²SCAN+rVV10 relaxation in a fixed cell (24 atoms, 25 k-points, spin-polarised, cell with vacuum, 4 steps): 70 s on 16 vCPUs (AMD EPYC).", "r²SCAN+rVV10 single point, 2 runs (spin-polarised): 57 s (24 atoms, 64 k-points, cell with vacuum) and 83 s (12 atoms, 640 k-points) on 16 vCPUs (AMD EPYC).", "Together these used 2.1 vCPU-hours."]}}